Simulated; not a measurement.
{"formula": "Hg2BeTe3", "space_group": "Cmc2_1", "property": "point defect", "of": {"defect": "interstitial Hg"}, "method": {"name": "DD-RSH-CAM supercell at one k-point, with the atoms held where r²SCAN+rVV10 left them after a search in PBEsol, and corrected for its size", "program": "VASP 6.6.1, with our DFT code for the band gap and the permittivities, and pydefect 0.10.1 for the correction", "known_error": "This sort of defect wasn't checked systematically, but donors' levels deeper than 0.1 eV were 0.4 eV from measured ones on average, and anion vacancies' 0.2 eV."}, "notes": ["Charges from +2 to −2 were calculated, in a supercell of 48 atoms whose images lie 10.5 Å apart. There, at one mean-value k-point, away from Γ, VASP relaxed eleven defect structures with PBEsol, and then, with r²SCAN+rVV10, the best at each charge that the defect held. A relaxation stops, often at its first step in the second functional, once it is predicted to gain under 4 meV more in the first or 8 meV in the second, and that gain is counted. One that runs out of steps may have up to 50 meV left. The size correction (after Kumagai and Oba) uses a static permittivity of 15.8 to 15.9 by axis.", "VASP then ran DD-RSH-CAM on four of the defect's structures and on the perfect cell, with the atoms held. Those are the states that were stable in r²SCAN or might become so, and the hybrid hasn't tested any other charge. The valence-band top is the perfect cell's highest level, moved by r²SCAN's step from its k-point to the true top, and the gap of 1.4 eV is DD-RSH-CAM's by our DFT code. These values leave out spin–orbit coupling, which narrows the ground state's gap by 0.25 eV. DD-RSH-CAM's share of exact exchange falls from 100% at short range to 10% at long range, which is the inverse of the crystal's electronic permittivity, and is half way between at 0.4 Å.", "Each charge's spin was chosen at a k-point that splits degenerate levels, and in PBEsol unless another came close there, so a higher one may be the true one. Only its likeliest places were calculated, so a lower one may have been missed. Only the nearest neighbours are listed, so longer bonds may be left out.", "The remaining notes are on the crystal's structure and ground state.", "Without spin–orbit coupling, a narrow gap in r²SCAN+rVV10 of a compound of Sb, Te, Hg or Tl can be too wide as well as too narrow.", "With spin–orbit coupling a gap in r²SCAN+rVV10 is usually too narrow, so it needn't be nearer the real one than the gap without."], "caution": "Some of these results are doubtful; see the notes after them.", "values": {"host_band_gap_eV": 1.43, "stable_charges": [2, 1, 0], "transition_levels": [{"charges": "+2/+1", "above_valence_band_eV": 0.35, "below_conduction_band_eV": 1.09}, {"charges": "+1/0", "above_valence_band_eV": 0.65, "below_conduction_band_eV": 0.79}]}, "structure": {"cell": {"a": 13.102, "b": 7.596, "c": 7.195}, "sites": [["Hg", "8b", 0.1584, 0.1696, 0], ["Be", "4a", 0, 0.3459, 0.494], ["Te", "4a", 0, 0.3686, 0.8377], ["Te", "8b", 0.1506, 0.1866, 0.391]], "relaxed_in": "r²SCAN+rVV10", "starting_structure": "a calculated one from the Open Quantum Materials Database"}, "ground_state": {"method": "r²SCAN+rVV10", "program": "our DFT code", "energy_above_hull_meV_per_atom": 13, "magnetic_order": "none"}, "notes_on_the_results": {"notes": ["As the Fermi level rises through the gap, the defect's charge goes from +2 to +1, then 0. (+2/+1) lies 0.35 eV above the valence-band top and 1.09 eV below the conduction-band bottom. (+1/0) lies 0.65 eV above the valence-band top and 0.79 eV below the conduction-band bottom. No negative state was found to be stable in the gap (though the crossing (0/−2) lies only 0.30 eV inside the conduction band).", "Counting from the valence-band top, the study from r²SCAN+rVV10's energies, in HSE06's gap of 1.2 eV, has (+2/0) at 0.35 eV. That puts (+2/0) 0.87 eV below HSE06's conduction-band bottom.", "At a charge of +2, it has 3 Te at 2.80 Å, 1 Be at 2.92 Å and 2 Hg at 2.96 to 3.00 Å. At a charge of +1, with one unpaired electron and 34% of the atoms' spin on one Hg, it has 2 Be at 2.84 to 3.56 Å, 4 Hg at 2.98 to 3.56 Å and 6 Te at 3.00 to 3.46 Å. At a charge of 0, it has 1 Be at 2.72 Å, 4 Te at 3.00 to 3.20 Å and 4 Hg at 3.04 to 3.50 Å.", "Not every starting structure settled in the search for a distortion that traps an electron at a charge of +2, so a lower state at a charge of +1 may have been missed."]}, "run_times": {"this_property": ["Our DFT code, r²SCAN DFPT permittivity and Born charges with their ground state (12 atoms, 72 k-points, further k-points of its own for the field's response): 99 s on 16 vCPUs (AMD EPYC).", "Our DFT code, RPA@r²SCAN dielectric matrix at one q-point with its ground state (12 atoms, 2 k-points, 1,493 empty bands, 150 eV screening cutoff): 44 s on 16 vCPUs (AMD EPYC).", "Our DFT code, DD-RSH-CAM single point (12 atoms, 48 k-points): 4.5 min on 16 vCPUs (AMD EPYC).", "Our DFT code, DD-RSH-CAM's screened stand-in single point with band energies (12 atoms, 48 k-points, bands at 1 k-point): 4.2 min on 16 vCPUs (AMD EPYC).", "Our DFT code, r²SCAN single point, 2 runs (12 atoms): 13 s (36 k-points) and 36 s (120 k-points) on 4 vCPUs (AMD EPYC).", "Our DFT code, r²SCAN single point with band energies (12 atoms, 72 k-points, bands at 76 k-points): 22 s on 16 vCPUs (Intel Xeon).", "Our DFT code, r²SCAN single point with band energies, 2 runs (12 atoms, bands at 4 k-points): 16 s (64 k-points) and 22 s (72 k-points) on 4 vCPUs.", "Our DFT code, HSE06 single point with band energies (12 atoms, 48 k-points, bands at 1 k-point): 4.3 min on 16 vCPUs (AMD EPYC).", "Our DFT code, r²SCAN DFPT Γ-point phonons, permittivity and Born charges with their ground state (12 atoms, 72 k-points, further k-points of its own for the field's response): 1.9 min on 16 vCPUs (AMD EPYC).", "pydefect, finite-size charge corrections, 20 runs: 2 to 4 s each on 4 vCPUs, summing to 53 s.", "Its runs, timed or not, include those on the perfect crystal, and the semilocal search for the defect's structures."]}}